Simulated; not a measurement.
{"formula": "Sn2P2S6", "space_group": "P2_1/c", "property": "surface energy and band edges", "of": {"face": "(0 0 1)", "termination": "S, with Sn at 0.44 Å beneath it as cut"}, "method": {"name": "r²SCAN on a slab, with HSE06 for the band edges that are marked so", "program": "dft", "known_error": "In our tests on ten faces, ionisation energies were on average 0.4 eV off in HSE06 and 0.8 in r²SCAN, and up to 1.1 and 1.7 too low (MgO), and seven faces' affinities 0.3 and 0.4 eV off on average, and up to 0.9 and 1.2; the surface energy is untested."}, "notes": ["The cut isn't flat, but goes round some atoms.", "The cut breaks 4.0 Sn–S (2.83 Å) bonds per nm², besides 4.0 Sn–S (3.36 Å) contacts, for the two new faces together.", "The slab is bare and stoichiometric. A learned potential (PET-OMat) chose its cut and starting positions, from which r²SCAN relaxed it, with its middle held. A reconstruction may have been missed.", "The values leave out spin–orbit coupling.", "The remaining notes are on the crystal's structure and ground state.", "A real form can lie above another if it is made at high pressure or temperature. DFT can also misrank two forms, as r²SCAN puts rutile above anatase, and hcp Co above bcc.", "The gap in r²SCAN is typically 20 to 30% too narrow, by our tests."], "caution": "Some of these results are doubtful; see the notes after them.", "values": {"surface_energy_J_per_m2": 0.13, "ionisation_energy_eV": 5.94, "electron_affinity_eV": 3.93, "ionisation_energy_hse06_eV": 6.2, "electron_affinity_hse06_eV": 3.77, "gap_at_face_eV": 2.02, "tensile_surface_stress_averaged_over_directions_N_per_m": 0.2, "outer_atoms_move_out_from_slab_middle_A": {"S": 0.08}}, "structure": {"cell": {"a": 6.575, "b": 7.657, "c": 11.508, "beta": 123.83}, "sites": [["Sn", "4e", 0.2397, 0.1491, 0.2832], ["P", "4e", 0.1243, 0.605, 0.0711], ["S", "4e", 0.097, 0.2024, 0.94], ["S", "4e", 0.2986, 0.6871, 0.9792], ["S", "4e", 0.3538, 0.0008, 0.7625]], "relaxed_in": "r²SCAN", "starting_structure": "a calculated one from the Materials Project", "slab": {"atoms": 60, "thickness_A": 28.7, "surface_cell": {"a": 6.58, "b": 7.66, "gamma": 90.0}}}, "ground_state": {"method": "r²SCAN", "program": "dft", "energy_above_hull_meV_per_atom": 7, "magnetic_order": "none"}, "notes_on_the_results": {"notes": ["The face is weakly bound and r²SCAN lacks long-range dispersion forces, so its surface energy may be too low.", "The remaining notes are on the crystal's structure and ground state.", "The crystal lies 7 meV per atom above another structure of this formula, a measured one (COD 7222638) in space group Pc."]}, "run_times": {"this_property": ["The learned potential PET-OMat, first guess at the structure, which DFT may not use (20 atoms): 13 s on 4 vCPUs (AMD EPYC).", "The learned potential PET-OMat, screening and relaxations of candidate slabs, 3 runs (at most 128 atoms): from 83 s (1 face) to 10 min (15 faces) on 16 vCPUs (AMD EPYC), summing to 13 min.", "r²SCAN relaxation in a fixed cell, 6 runs (cell with vacuum): from 24 s (40 atoms, 6 k-points, 6 steps) to 43 s (60 atoms, 6 k-points, 8 steps) on 16 vCPUs (AMD EPYC), summing to 3.3 min.", "r²SCAN single point, 6 runs (cell with vacuum): from 18 s (40 atoms, 8 k-points) to 39 s (60 atoms, 12 k-points) on 16 vCPUs (AMD EPYC), summing to 2.5 min.", "r²SCAN single point, 6 runs: from 11 s (20 atoms, 36 k-points) to 32 s (40 atoms, 4 k-points, cell with vacuum) on 4 vCPUs (AMD EPYC), summing to 2.1 min.", "r²SCAN single point with band energies, 3 runs (60 atoms, cell with vacuum): from 56 s (12 k-points, bands at 16 k-points) to 85 s (12 k-points, bands at 17 k-points) on 16 vCPUs (AMD EPYC), summing to 3.5 min.", "r²SCAN single point with band energies, 2 runs (20 atoms, bands at 1 k-point): 12 s (24 k-points) and 12 s (16 k-points) on 4 vCPUs (AMD EPYC).", "HSE06 single point with band energies (20 atoms, 24 k-points, bands at 4 k-points): 26 s on 32 vCPUs (AMD EPYC).", "HSE06 single point, 3 runs (40 atoms, cell with vacuum): from 27 s (2 k-points) to 52 s (4 k-points) on 16 vCPUs (AMD EPYC), summing to 2.1 min.", "Together these used 7.0 vCPU-hours.", "These runs were for 3 cuts of its faces together."]}}